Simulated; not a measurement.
{"formula": "CaV3O7", "space_group": "Pnma", "property": "lattice thermal conductivity", "of": {"temperature_K": 600}, "method": {"name": "the phonons' Boltzmann equation with three-phonon, four-phonon and isotope scattering but none by spins, and wave-like tunnelling between branches, on forces from r²SCAN+U", "program": "The DFT code, phono3py 4.13 and FourPhonon 1.3, with our own scripts for the force constants", "known_error": "Our test against measurement left out runs that failed such a check."}, "notes": ["The forces are those of the antiferromagnetic state that was calculated, at 0 K. Heat that the spins carry is left out, and so is their scattering of phonons. That scattering would lower the lattice's part, above all where the spins are disordered. In our test at 300 K, MnF₂, MnO and MnTe, and NiO and Fe₂O₃ with a U, came out at 0.7 to 1.4 times their measured conductivities, but Cr₂O₃ at 3.4 times.", "An element's sites are numbered in the order in which the structure lists them.", "Wavevectors q are in the reciprocal axes of the conventional cell.", "The remaining notes are on the crystal's structure and ground state.", "r²SCAN+U can choose the wrong magnetic order, or give one to a crystal that really has none.", "A U can give moments to a compound with one d electron that really has none, as it does the metal SrVO₃, and VO₂, whose ions really pair."], "caution": "Some of these results are doubtful; see the notes after them.", "structure": {"cell": {"a": 10.517, "b": 10.344, "c": 5.275}, "sites": [["Ca", "4c", 0.0818, 0.25, 0.1933], ["V", "4c", 0.2893, 0.25, 0.7026], ["V", "8d", 0.1865, 0.5214, 0.7113], ["O", "4c", 0.4433, 0.25, 0.6872], ["O", "8d", 0.0401, 0.5683, 0.7298], ["O", "8d", 0.22, 0.1198, 0.4698], ["O", "8d", 0.226, 0.12, 0.9454]], "relaxed_in": "r²SCAN+U (U = 1 eV on V)", "starting_structure": "a measured one from the Crystallography Open Database"}, "values": {"conductivity_W_per_m_K": null}, "ground_state": {"method": "r²SCAN+U", "program": "dft", "energy_above_hull_meV_per_atom": 1, "magnetic_order": "antiferromagnetic", "kind_of_order_is_decided_in_this_method": false}, "notes_on_the_results": {"notes": ["The conductivity isn't settled, since the mesh of phonons is too coarse for it.", "The solution itself came to 2.46 W/(m K), as a mean over directions. That and the figures below may be far off, and count as no values. The force constants were fitted to the forces in 36 randomly displaced supercells, with Born charges found by perturbation theory with PBEsol+U, on the crystal as relaxed in that, with a U of 2.4 eV on V.", "By direction, the solution came to 1.36 W/(m K) along a, 2.82 along b and 3.20 along c.", "The heat capacity is 2.88 MJ/(m³ K). In displacements as large as classical thermal motion's, the cubic forces are 22% of the harmonic ones. The strongest bonds set that figure, which says little of a loosely held atom. Over all the modes, most of which carry little heat, the phonons' widths are on average 3.5% of their frequencies. Four-phonon collisions make 21% of the scattering of those that carry the heat.", "Half of the heat is carried by phonons below 80 cm⁻¹, and nine tenths below 506, in a spectrum that reaches 1066 and whose widest gap runs from 710 to 946. Half is carried by free paths of over 6.6 nm, in modes that hold 1.2% of the heat capacity. Half is carried by phonons that are faster than 2.8 km/s, and half by those that live longer than 2.5 ps. These medians follow whichever modes still carry the heat, so more scattering can raise them. Those figures are of the mean over directions. In the worst one, half of the heat is carried by modes that hold 0.39% of the heat capacity, and the carriers' velocities have a median component that way of 2.1 km/s, and their lifetimes a median of 3.9 ps. In the best, those are 1.0%, 2.1 km/s and 2.4 ps.", "By frequency, in steps of 100 cm⁻¹ from zero, the shares of the heat are 63, 11, 4, 4, 6, 5 and 4%, with 2% above 700. By branch, counted from the lowest at each wavevector, the first 6 carry 17, 19, 13, 2, 4 and 2%, and the other 126 together 43%.", "These are the 8 modes with the largest shares of the heat on this mesh of 63 wavevectors, each with its number of equivalent wavevectors, its frequency, speed and lifetime, and their joint share: branch 3 at q = (0, 0, 1/7), ×2, 63 cm⁻¹, 6.2 km/s, 7.6 ps, 5.8%; branch 2 at q = (0, 1/3, 1/7), ×4, 62 cm⁻¹, 4.4 km/s, 7.2 ps, 5.7%; branch 1 at q = (0, 1/3, 0), ×2, 34 cm⁻¹, 3.2 km/s, 16 ps, 4.3%; branch 2 at q = (0, 0, 1/7), ×2, 29 cm⁻¹, 3.0 km/s, 18 ps, 3.3%; branch 1 at q = (1/3, 0, 1/7), ×4, 41 cm⁻¹, 3.0 km/s, 7.4 ps, 2.7%; branch 1 at q = (1/3, 1/3, 1/7), ×8, 47 cm⁻¹, 2.8 km/s, 4.6 ps, 2.6%; branch 9 at q = (1/3, 1/3, 0), ×4, 97 cm⁻¹, 5.4 km/s, 2.0 ps, 2.5%; branch 2 at q = (0, 1/3, 0), ×2, 37 cm⁻¹, 3.4 km/s, 7.9 ps, 2.4%. The modes nearest Γ also stand for the longer waves that the mesh misses, so their shares, and those of the lowest frequencies, depend on the mesh. The four-phonon rates are sampled at random, so the lifetime and share of a mode that is scattered mostly that way can be far off.", "It would be 29% higher without four-phonon scattering, 2% higher with one isotope of each element, and the same by relaxation times, which treat every collision as resisting the flow. Tunnelling between modes gives 26% of it, or 0.63 W/(m K), which is left out of the shares of the heat above. Our own correction for the longest sound waves, which phono3py's mesh samples poorly, gives 12% of the conductivity. In grains of 100 nm, whose walls scatter every phonon, it is 2.21 W/(m K), or 90% as much. Of the heat in those grains, tunnelling aside, half is carried below 86 cm⁻¹ and nine tenths below 528, and the lowest three branches carry 43%. With the bulk crystal's tunnelling, the conductivity within such a grain is 1.25 W/(m K) along a, 2.55 along b and 2.84 along c. Tunnelling isn't calculated again for the mean values without four-phonon scattering, with one isotope of each element and in grains, but is held at 0.63 W/(m K).", "By the fitted force constants, the lowest optical mode at Γ is 60 cm⁻¹, moving the atoms mostly along c, with 56% of its kinetic energy on V (37% on V2 and 19% on V1), 34% on O (12% on O4 and 12% on O3) and 10% on Ca; and the lowest mode of the waves that double the cell, at q = (1/2, 0, 0), is 35 cm⁻¹, moving the atoms mostly along c, with 51% of its kinetic energy on V (34% on V2 and 18% on V1), 37% on O (11% on O2 and 11% on O3) and 11% on Ca. Under 40 cm⁻¹ the fit can be off by tens of cm⁻¹, and can hide a weak instability.", "A separate calculation of its harmonic spectrum, by frozen waves, found no imaginary mode at its own wavevectors.", "The remaining notes are on the crystal's structure and ground state.", "The magnetic order is undecided, since the lowest states are too close to rank with confidence."]}, "run_times": {"this_property": ["Drawing of randomly displaced supercells: 3 s on 4 vCPUs (AMD EPYC).", "r²SCAN+U single point, 40 runs (spin-polarised): from 37 s (132 atoms, 2 k-points) to 8.0 min (176 atoms, 4 k-points) on 16 vCPUs, summing to 77 min.", "PBEsol+U single point, 3 runs (44 atoms, spin-polarised): from 15 s (24 k-points) to 30 s (72 k-points) on 16 vCPUs (AMD EPYC), summing to 63 s.", "PBEsol+U search for the lowest filling of the orbitals (44 atoms, 4 k-points, spin-polarised, light settings): 23 s on 4 vCPUs (AMD EPYC).", "PBEsol+U relaxation (44 atoms, 24 k-points, spin-polarised, 7 steps): 39 s on 16 vCPUs (AMD EPYC).", "PBEsol+U single point with band energies, 2 runs (44 atoms, 72 k-points, spin-polarised): 53 s (bands at 36 k-points) and 81 s (bands at 69 k-points) on 16 vCPUs (AMD EPYC).", "PBEsol+U DFPT permittivity and Born charges with their ground state (44 atoms, 45 k-points, 96-point k-mesh for the field's response in a reduced basis, spin-polarised): 10 min on 32 vCPUs (AMD EPYC).", "phono3py and FourPhonon, phonon Boltzmann transport with three-phonon scattering and randomly sampled four-phonon processes, after a fit of force constants to given forces (44 atoms, 63 three-phonon q-points): 6.9 min on 16 vCPUs (AMD EPYC).", "Together these used 29 vCPU-hours."]}}